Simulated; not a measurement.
{"formula": "YAlS3", "space_group": "Pnma", "property": "relaxed structure and formation energy", "method": {"name": "r²SCAN", "program": "dft", "known_error": "On compounds other than oxides and halides in our tests, it missed measured formation enthalpies by 0.06 eV per atom and volumes by 1.6% on average. Its competing phases and elements may have used any of our builds. Put on one zero, their energies agreed within 0.13 meV per atom in nine of ten, but about one magnetic run in fifty ended in another state."}, "notes": ["A learned potential took the relaxation's first steps, and DFT finished it. No distortion of lower symmetry was looked for, except any that an order of spins or orbitals brings, so the crystal may be unstable against one.", "The hull is built from a list of measured and predicted phases of these elements, in the same method. Most of those were relaxed by a learned potential and then loosely by DFT, which in a few left the potential's cell as it was.", "In our tests the cohesive energies of 22 transition metals missed by 0.4 eV per atom on average, and a compound carries its elements' errors in proportion.", "A label such as S1 counts that element's sites, in the structure's order.", "The formation energy is relative to hcp Y (ferromagnetic in r²SCAN, unlike the real metal; the moments lower that metal by about 40 meV per Y atom), fcc Al and orthorhombic S₈.", "The gap in r²SCAN is typically 20 to 30% too narrow, by our tests."], "values": {"formation_energy_eV_per_atom": -1.794, "energy_above_hull_meV_per_atom": 46, "cohesive_energy_eV_per_atom": 5.11, "band_gap_eV": 2.69, "gap_is_direct": false, "least_direct_gap_eV": 2.94, "density_g_per_cm3": 3.66, "volume_Å3_per_atom": 19.23, "magnetic_order": "none", "dimensions_of_bonding": 3, "is_polar": false, "nearest_neighbours_Å": {"Al–S": 2.4, "Y–S": 2.71}, "neighbours": {"Y": "8 S at 2.71 to 3.16 Å [1 more S at 3.78 Å]", "Al": "6 S (4 at 2.40 and 2 at 2.49 Å) [AlS₆ octahedron]", "S1": "2 Al at 2.40 Å (141° apart) and 2 Y at 2.71 and 2.72 Å", "S2": "2 Al at 2.40 and 2.49 Å (142° apart) and 3 Y (1 at 2.76, 1 at 2.87 and 1 at 3.16 Å)"}, "shortest_distances_of_other_pairs_Å": {"Y–Al": 3.54}, "lowest_mixture_of_other_formulas": [{"formula": "Y3Al5S12", "space_group": "Ia-3d", "share_of_atoms": 0.667, "formation_energy_eV_per_atom": -1.693, "structure_is_from": "Alexandria"}, {"formula": "Y3AlS6", "space_group": "Cmc2_1", "share_of_atoms": 0.333, "formation_energy_eV_per_atom": -2.131, "structure_is_by_analogy": true}], "energy_above_that_mixture_meV_per_atom": 46}, "structure": {"cell": {"a": 6.794, "b": 9.048, "c": 6.255}, "sites": [["Y", "4c", 0.1012, 0.25, 0.4641], ["Al", "4a", 0, 0, 0], ["S", "4c", 0.4713, 0.25, 0.6239], ["S", "8d", 0.1841, 0.5578, 0.6836]], "relaxed_in": "r²SCAN", "before_relaxation": {"source": "a calculated one from the Alexandria database", "space_group": "Pnma", "cell": {"a": 6.822, "b": 9.079, "c": 6.283}, "sites": [["Y", "4c", 0.1021, 0.25, 0.4633], ["Al", "4a", 0, 0, 0], ["S", "4c", 0.4719, 0.25, 0.6244], ["S", "8d", 0.1834, 0.5577, 0.6835]]}}, "notes_on_the_results": {"notes": ["Through its 8 S, Y shares faces with 2 Al, edges with 4 Y and 4 Al, and corners with 6 Y and 2 Al. Through its 6 S, Al shares faces with 2 Y, edges with 4 Y, and corners with 2 Y and 6 Al (Al–S–Al 141 to 142°).", "Another structure of this formula, one from Alexandria in space group Ama2, lies 8 meV per atom below the crystal. That structure has a formation energy of −1.801 eV per atom and 26.5 Å³ per atom, and is listed with 10 atoms in its primitive cell. On its own mesh of k-points, that structure's gap is 2.9 eV in r²SCAN.", "No moments survive from a start with parallel spins.", "The band gap is indirect, from Γ to a point near k = (0.25, 0, 0.31). The least direct gap lies at a point near k = (0.18, 0, 0.23). Here k is in the reciprocal axes of the conventional cell."]}, "run_times": {"relaxation_and_ground_state": ["The learned potential PET-MAD, first guess at the structure, which DFT may not use (20 atoms): 14 s on 4 vCPUs (AMD EPYC).", "r²SCAN single point, 2 runs (20 atoms): 25 s (24 k-points, spin-polarised) and 25 s (96 k-points) on 4 vCPUs (AMD EPYC).", "r²SCAN relaxation (20 atoms, 24 k-points, 4 steps): 16 s on 4 vCPUs (AMD EPYC).", "r²SCAN single point with band energies, 3 runs (20 atoms, 24 k-points): from 8 s (bands at 45 k-points) to 13 s (bands at 52 k-points) on 16 vCPUs (AMD EPYC), summing to 30 s.", "r²SCAN single point with band energies (20 atoms, 24 k-points, bands at 10 k-points): 18 s on 4 vCPUs (AMD EPYC).", "Together these used 15 vCPU-minutes."]}}